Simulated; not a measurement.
{"formula": "NaLaNb2O7", "space_group": "I-4m2", "property": "electric field gradients and quadrupole couplings", "method": {"name": "r²SCAN", "program": "dft", "known_error": "In our tests on 74 crystals, 83 quadrupole couplings of various elements lay typically 10% from the measured ones, and within 25% four times in five, though small ones can be far off."}, "notes": ["The gradients are for atoms at rest. Vzz is the tensor's principal value of largest size. A coupling is the size of eQVzz/h, for the isotope's tabulated quadrupole moment Q (Stone, IAEA, INDC(NDS)-0833, 2021). A site's number counts its element's sites in the structure's order.", "The remaining notes are on the crystal's structure and ground state.", "The gap in r²SCAN is typically 20 to 30% too narrow, by our tests."], "structure": {"cell": {"a": 3.889, "c": 21.342}, "sites": [["Na", "2a", 0, 0, 0], ["La", "2c", 0, 0.5, 0.25], ["Nb", "4f", 0, 0.5, 0.6432], ["O", "2d", 0, 0.5, 0.75], ["O", "4e", 0, 0, 0.1626], ["O", "4e", 0, 0, 0.3361], ["O", "4f", 0, 0.5, 0.56]], "relaxed_in": "r²SCAN", "starting_structure": "a calculated one from the Materials Project"}, "values": {"sites": {"Na": {"Vzz_1e21_V_per_m2": 0.43, "asymmetry": 0.0, "Vzz_axis": "along c", "isotope": "23Na", "quadrupole_coupling_size_MHz": 1.08, "highest_NQR_line_MHz": 0.54}, "La": {"Vzz_1e21_V_per_m2": 3.85, "asymmetry": 0.0, "isotope": "139La", "quadrupole_coupling_size_MHz": 19.2, "highest_NQR_line_MHz": 4.11}, "Nb": {"Vzz_1e21_V_per_m2": -4.55, "asymmetry": 0.02, "isotope": "93Nb", "quadrupole_coupling_size_MHz": 35.2, "highest_NQR_line_MHz": 5.87}, "O1": {"Vzz_1e21_V_per_m2": 0.167, "asymmetry": 0.0, "isotope": "17O", "quadrupole_coupling_size_MHz": 0.103, "highest_NQR_line_MHz": 0.031}, "O2": {"Vzz_1e21_V_per_m2": -2.61, "asymmetry": 0.59, "isotope": "17O", "quadrupole_coupling_size_MHz": 1.61, "highest_NQR_line_MHz": 0.457}, "O3": {"Vzz_1e21_V_per_m2": -2.99, "asymmetry": 0.57, "isotope": "17O", "quadrupole_coupling_size_MHz": 1.85, "highest_NQR_line_MHz": 0.525}, "O4": {"Vzz_1e21_V_per_m2": -3.86, "asymmetry": 0.11, "isotope": "17O", "quadrupole_coupling_size_MHz": 2.39, "highest_NQR_line_MHz": 0.715}}}, "ground_state": {"method": "r²SCAN", "program": "dft", "energy_above_hull_meV_per_atom": 53, "magnetic_order": "none"}, "run_times": {"this_property": ["r²SCAN single point with electric field gradients (11 atoms, 256 k-points): 12 s on 4 vCPUs (Intel Xeon)."]}}